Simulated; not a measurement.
{"formula": "CsPd2F5", "space_group": "Imma", "property": "orbital make-up of the electronic states", "method": {"name": "r²SCAN, with Löwdin's projections of the states", "program": "our DFT code", "known_error": "In our tests on 61 crystals, our DFT code and VASP agreed within 0.05 eV on a centre and 1 point on a share nine times in ten, but another choice of orbitals often changes a share by 10 to 60% of itself, and typically moves a centre by 0.1 eV, or by 0.3 for an early metal's d and 0.7 for a metal's p."}, "notes": ["Our DFT code projects the states on free atoms' orbitals, made orthogonal by Löwdin's method, and our own script averages over energy, so counts and shares are approximate.", "A shell's centre is the mean energy of the middle 80% of its filled states, over all its element's atoms, and its marks are the means around their 10% and 90% points. Its count includes its share of the bonds, so a formally empty shell has one too.", "What a shell has below the lowest energy that is counted, as in the 2s bands of N, O and F, is left out, so its count can be short.", "Energies are from the valence-band top, and states are counted down to −12 eV, or −17 for Cs 5p. A shell may have gaps between its marks, so its centre is a mean and needn't be a level. Weight in a distant band can pull a mark far out, and the centre too.", "The shares of the highest filled and the lowest empty state are means over any states that are degenerate with them. Those within 0.3 eV can differ, since a flatter band nearby can outweigh that state.", "The rest of the states lies in shells that aren't named, such as most elements' outer s, or in no orbital, as between the atoms. Most metals' empty p shells aren't projected on, so their neighbours' counts and shares take in part of that weight.", "The empty d shell of Cs isn't projected on, so the other atoms' shares take in part of that weight.", "These states are calculated without spin–orbit coupling, which would split Cs 5p.", "The remaining notes are on the crystal's structure and ground state.", "r²SCAN can choose the wrong magnetic order, or give one to a crystal that really has none."], "caution": "The crystal's structure or ground state is in some doubt; see the notes after the results.", "structure": {"cell": {"a": 6.47, "b": 7.925, "c": 10.732}, "sites": [["Cs", "4e", 0, 0.25, 0.6105], ["Pd", "4a", 0, 0, 0], ["Pd", "4c", 0.25, 0.25, 0.25], ["F", "4e", 0, 0.25, 0.9174], ["F", "16j", 0.2542, 0.0736, 0.1204]], "relaxed_in": "r²SCAN", "starting_structure": "a measured one from the Crystallography Open Database"}, "values": {"filled_shells": {"Cs 5p": {"electrons_per_atom": 6.0, "centre_eV": -7.13, "lower_mark_eV": -7.6, "upper_mark_eV": -5.5}, "Pd 4d": {"electrons_per_atom": 8.4, "centre_eV": -2.34, "lower_mark_eV": -6.1, "upper_mark_eV": -0.9}, "F 2p": {"electrons_per_atom": 5.6, "centre_eV": -4.84, "lower_mark_eV": -6.7, "upper_mark_eV": -2.5}}, "shares_within_0.3_eV_of_the_valence_band_top_percent": {"Pd 4d": 83, "F 2p": 11, "the rest": 6}, "shares_within_0.3_eV_of_the_conduction_band_bottom_percent": {"Pd 4d": 71, "F 2p": 23, "the rest": 6}, "shares_of_the_highest_filled_state_percent": {"Pd 4d": 82, "F 2p": 13, "the rest": 6}, "shares_of_the_lowest_empty_state_percent": {"Pd 4d": 73, "F 2p": 21, "the rest": 7}}, "ground_state": {"method": "r²SCAN", "program": "our DFT code", "energy_above_hull_meV_per_atom": 0, "magnetic_order": "antiferromagnetic"}, "notes_on_the_results": {"notes": ["The highest energy at which Cs 5p holds most of the states is −7.06 eV, with no empty range between that and the next filled states.", "The remaining notes are on the crystal's structure and ground state.", "Without a U, the gap in r²SCAN of a compound with moments on an open d shell can be several times too narrow."]}, "run_times": {"this_property": ["Our DFT code, r²SCAN single point with density of states (16 atoms, 6×6×6 k-mesh, 11×11×11 k-mesh for the density of states, spin-polarised): 1.9 min on 16 vCPUs (AMD EPYC)."]}}